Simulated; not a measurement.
{"formula": "Sc3MnFe8", "space_group": "R3m", "property": "electric field gradients and quadrupole couplings", "method": {"name": "r²SCAN", "program": "dft", "known_error": "In our tests on 74 crystals, none a known magnet or with a U, 83 quadrupole couplings lay typically 10% from the measured ones, but small ones can be far off, and in four salts with nearly degenerate d orbitals Fe's Mössbauer splittings were mostly 1.6 to 3 times too large."}, "notes": ["The gradients are for atoms at rest. Vzz is the tensor's principal value of largest size. A coupling is the size of eQVzz/h, for the isotope's tabulated quadrupole moment Q (Stone, IAEA, INDC(NDS)-0833, 2021). A site's number counts its element's sites in the structure's order.", "The gradients are those of the magnetic state, whose order, uneven filling of the orbitals or slight distortion can give a site a gradient or an asymmetry that the structure's symmetry forbids. Where it makes a site's atoms differ, the largest is given. An NQR line leaves out the hyperfine field of that order, which would split it.", "The remaining notes are on the crystal's structure and ground state.", "r²SCAN puts the magnetic metals Cr, Fe and Co too low in energy beside many of their compounds, so one that has been made can seem unstable, most of all where that element is among its competing phases.", "r²SCAN can give a metal moments that are too large, or that the real one lacks, and can choose the wrong order."], "caution": "Some of these results are doubtful; see the notes after them.", "structure": {"cell": {"a": 4.944, "c": 24.25}, "sites": [["Sc", "3a", 0, 0, 0], ["Sc", "3a", 0, 0, 0.1272], ["Sc", "3a", 0, 0, 0.5056], ["Mn", "3a", 0, 0, 0.6284], ["Fe", "3a", 0, 0, 0.3149], ["Fe", "3a", 0, 0, 0.8151], ["Fe", "9b", 0.1675, 0.8325, 0.3974], ["Fe", "9b", 0.1663, 0.8337, 0.8992]], "relaxed_in": "r²SCAN", "starting_structure": "a calculated one from the Alexandria database"}, "values": {"sites": {"Sc1": {"Vzz_1e21_V_per_m2": 0.36, "asymmetry": 0.0, "Vzz_axis": "along c (towards a neighbouring Sc)", "isotope": "45Sc", "quadrupole_coupling_size_MHz": 1.91, "highest_NQR_line_MHz": 0.41}, "Sc2": {"Vzz_1e21_V_per_m2": -0.06, "asymmetry": 0.0, "Vzz_axis": "along c (towards a neighbouring Sc)", "isotope": "45Sc", "quadrupole_coupling_size_MHz": 0.321, "highest_NQR_line_MHz": 0.069}, "Sc3": {"Vzz_1e21_V_per_m2": -0.1, "asymmetry": 0.0, "Vzz_axis": "along c (towards a neighbouring Mn)", "isotope": "45Sc", "quadrupole_coupling_size_MHz": 0.507, "highest_NQR_line_MHz": 0.109}, "Mn": {"Vzz_1e21_V_per_m2": -0.1, "asymmetry": 0.0, "isotope": "55Mn", "quadrupole_coupling_size_MHz": 0.781, "highest_NQR_line_MHz": 0.234}, "Fe1": {"Vzz_1e21_V_per_m2": -4.6, "asymmetry": 0.0}, "Fe2": {"Vzz_1e21_V_per_m2": -6.35, "asymmetry": 0.0}, "Fe3": {"Vzz_1e21_V_per_m2": -5.75, "asymmetry": 0.17}, "Fe4": {"Vzz_1e21_V_per_m2": -5.4, "asymmetry": 0.14}}}, "ground_state": {"method": "r²SCAN", "program": "dft", "energy_above_hull_meV_per_atom": 37, "magnetic_order": "ferrimagnetic"}, "notes_on_the_results": {"notes": ["At Mn, Fe1, Fe2, Fe3 and Fe4, a coarser mesh of k-points may change the gradient by up to a quarter, or by 0.04 × 10²¹ V/m² where it is small."]}, "run_times": {"this_property": ["r²SCAN single point with electric field gradients, 2 runs (12 atoms, spin-polarised): 55 s (1,323 k-points) and 75 s (500 k-points) on 16 vCPUs."]}}